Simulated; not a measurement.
{"formula": "Ba3AlSe4Cl", "space_group": "Pnma", "property": "spin–orbit splittings at the band edges", "method": {"name": "r²SCAN with spin–orbit coupling", "program": "dft", "known_error": "In our tests on 11 semiconductors with no atom heavier than tellurium, r²SCAN's split-off energies were typically 5% under the measured ones (in Carrier and Wei, arXiv:cond-mat/0403409), while its gaps are usually too narrow, and its spin splittings have had only one test against measurement (Sakano et al., arXiv:1205.3005)."}, "notes": ["The bands, and so the gap, were made self-consistent with spin–orbit coupling, with no atom moved.", "The crystal has an inversion, which with time reversal keeps every level twofold, so no band's spins are split.", "Coordinates of k are in the reciprocal axes of the conventional cell.", "The remaining notes are on the crystal's structure and ground state.", "The gap in r²SCAN+rVV10 is typically 20 to 30% too narrow, by our tests."], "structure": {"cell": {"a": 12.671, "b": 9.872, "c": 8.732}, "sites": [["Ba", "4c", 0.0107, 0.25, 0.085], ["Ba", "8d", 0.1699, 0.0203, 0.5814], ["Al", "4c", 0.392, 0.25, 0.8132], ["Se", "4c", 0.2089, 0.25, 0.8654], ["Se", "4c", 0.4933, 0.25, 0.0399], ["Se", "8d", 0.0744, 0.5451, 0.1888], ["Cl", "4c", 0.2702, 0.25, 0.3386]], "relaxed_in": "r²SCAN+rVV10", "starting_structure": "a measured one from the Crystallography Open Database"}, "values": {"r²SCAN_gap_without_the_coupling_eV": 3.31, "r²SCAN_gap_with_the_coupling_eV": 3.3, "valence_top_at": "near k = (0.42, 0, 0.46)", "conduction_bottom_at": "Γ", "valence_spin_splitting_meV": 0, "valence_spin_splitting_coefficient_α_eV_Å": 0, "conduction_spin_splitting_meV": 0, "conduction_spin_splitting_coefficient_α_eV_Å": 0}, "ground_state": {"method": "r²SCAN+rVV10", "program": "dft", "energy_above_hull_meV_per_atom": 0, "magnetic_order": "none"}, "notes_on_the_results": {"notes": ["Without the coupling, neither edge is a threefold level that lies clear of the other bands, so no split-off energy is given."]}, "run_times": {"this_property": ["r²SCAN single point (36 atoms, 12 k-points): 36 s on 4 vCPUs (Intel Xeon).", "r²SCAN single point (36 atoms, 36 k-points): 18 s on 16 vCPUs (Intel Xeon).", "r²SCAN single point with band energies, 3 runs (36 atoms, 12 k-points): from 16 s (bands at 17 k-points) to 34 s (bands at 48 k-points) on 16 vCPUs (AMD EPYC), summing to 73 s.", "r²SCAN+SOC single point with band energies (36 atoms, 12 k-points, with a search for the band edges over many further k-points): 59 s on 16 vCPUs (AMD EPYC).", "Together these used 42 vCPU-minutes."]}}